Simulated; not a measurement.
{"series": "AlN with n Ca on cation sites and n Hf on cation sites, in a cell of 48 formula units, as a film at +2% strain", "what_changes": "the number n", "about": "These values are gathered from the members' own records, and the series may have further members that aren't given here. A pair of members is compared in the methods that have both. The methods disagree on it if two put it in opposite orders, each by more than any stated margin, and it's otherwise too close to tell if one is within that margin. Signs are counted likewise. A percentage is null where the mean size is within the margin. Agreement between methods doesn't show that they're right.", "quantities": [{"quantity": "the wurtzite phase's gap, in eV", "methods_and_checks": ["DFT, from structures that the learned potential PET-MAD proposed. Each semilocal functional has its own relaxations, and any other method is a single point on those of r²SCAN+rVV10. A film is a bulk cell, strained from its own composition's stress-free wurtzite phase. The gap counts a defect's level. The nearest checks against measurements follow. The HSE06 gap, against AlScN, AlBN, AlYN and ZnMgO films: 12% off on 13 values (mark 10%); the changes are 39% off; 7 of 8 go the right way. This missed our marks."], "members": [{"member": "n = 0 (Al48N48)", "r²SCAN+rVV10": 4.47, "r²SCAN": 4.48, "PBEsol": 3.7, "LDA": 4.0, "HSE06": 5.2, "G₀W₀@r²SCAN": 5.96}, {"member": "n = 4 (Al40Ca4Hf4N48)", "r²SCAN+rVV10": 2.91, "r²SCAN": 2.94, "PBEsol": 2.51, "LDA": 2.49, "HSE06": 3.72}, {"member": "n = 8 (Al32Ca8Hf8N48)", "r²SCAN+rVV10": 2.08, "r²SCAN": 2.12, "PBEsol": 1.71, "LDA": 1.64, "HSE06": 2.87}], "agreement": {"margin": 0.03, "all methods": {"on_each_member's_sign": {"agree": 3, "disagree": 0}, "on_each_pair's_order": {"agree": 3, "disagree": 0}}, "r²SCAN against r²SCAN+rVV10": {"on_each_member's_sign": {"agree": 3, "disagree": 0}, "on_each_pair's_order": {"agree": 3, "disagree": 0}, "mean_difference": 0.0267, "mean_absolute_difference_as_percent_of_the_mean_size": 0.8, "mean_absolute_difference_in_changes_between_members_as_percent_of_their_mean_size": 1.3}, "PBEsol against r²SCAN+rVV10": {"on_each_member's_sign": {"agree": 3, "disagree": 0}, "on_each_pair's_order": {"agree": 3, "disagree": 0}, "mean_difference": -0.513, "mean_absolute_difference_as_percent_of_the_mean_size": 16.3, "mean_absolute_difference_in_changes_between_members_as_percent_of_their_mean_size": 16.7}, "LDA against r²SCAN+rVV10": {"on_each_member's_sign": {"agree": 3, "disagree": 0}, "on_each_pair's_order": {"agree": 3, "disagree": 0}, "mean_difference": -0.443, "mean_absolute_difference_as_percent_of_the_mean_size": 14.1, "mean_absolute_difference_in_changes_between_members_as_percent_of_their_mean_size": 2.1}, "HSE06 against r²SCAN+rVV10": {"on_each_member's_sign": {"agree": 3, "disagree": 0}, "on_each_pair's_order": {"agree": 3, "disagree": 0}, "mean_difference": 0.777, "mean_absolute_difference_as_percent_of_the_mean_size": 24.6, "mean_absolute_difference_in_changes_between_members_as_percent_of_their_mean_size": 3.3}}}, {"quantity": "the barrier to uniform reversal by the layered hexagonal structure, in meV per formula unit", "methods_and_checks": ["DFT, from structures that the learned potential PET-MAD proposed. Each semilocal functional has its own relaxations, and any other method is a single point on those of r²SCAN+rVV10. A film is a bulk cell, strained from its own composition's stress-free wurtzite phase. A barrier is its top over the starting state, so it leaves out the larger climb from any lower structure on the way. Barriers have no measured values. The nearest checks against measurements follow, for r²SCAN+rVV10. The steepest slope of a uniform reversal's energy against its polarisation, in stress-free cells, against alloy films' coercive fields: 4.0 times as large on 9 values (mark 50%). This missed our marks. In clamped AlScN it's 6 times. Films switch by nuclei and moving walls. That slope's relative changes, against those of coercive fields: the changes are 39% off; 12 of 14 go the right way. This met our marks."], "members": [{"member": "n = 0 (Al48N48)", "r²SCAN+rVV10": 282.4, "r²SCAN": 290.3, "PBEsol": 250.1, "LDA": 252.0, "HSE06": 280.7, "RPA@r²SCAN": 287.3}, {"member": "n = 4 (Al40Ca4Hf4N48)", "r²SCAN+rVV10": 236.2, "r²SCAN": 243.9, "PBEsol": 197.6, "LDA": 196.1, "HSE06": 237.0}, {"member": "n = 8 (Al32Ca8Hf8N48)", "r²SCAN+rVV10": 199.0, "r²SCAN": 209.0, "PBEsol": 162.5, "LDA": 157.0, "HSE06": 204.2}], "agreement": {"margin": 2.0, "all methods": {"on_each_member's_sign": {"agree": 3, "disagree": 0}, "on_each_pair's_order": {"agree": 3, "disagree": 0}}, "r²SCAN against r²SCAN+rVV10": {"on_each_member's_sign": {"agree": 3, "disagree": 0}, "on_each_pair's_order": {"agree": 3, "disagree": 0}, "mean_difference": 8.53, "mean_absolute_difference_as_percent_of_the_mean_size": 3.6, "mean_absolute_difference_in_changes_between_members_as_percent_of_their_mean_size": 2.8}, "PBEsol against r²SCAN+rVV10": {"on_each_member's_sign": {"agree": 3, "disagree": 0}, "on_each_pair's_order": {"agree": 3, "disagree": 0}, "mean_difference": -35.8, "mean_absolute_difference_as_percent_of_the_mean_size": 15.0, "mean_absolute_difference_in_changes_between_members_as_percent_of_their_mean_size": 7.6}, "LDA against r²SCAN+rVV10": {"on_each_member's_sign": {"agree": 3, "disagree": 0}, "on_each_pair's_order": {"agree": 3, "disagree": 0}, "mean_difference": -37.5, "mean_absolute_difference_as_percent_of_the_mean_size": 15.7, "mean_absolute_difference_in_changes_between_members_as_percent_of_their_mean_size": 13.9}, "HSE06 against r²SCAN+rVV10": {"on_each_member's_sign": {"agree": 3, "disagree": 0}, "on_each_pair's_order": {"agree": 3, "disagree": 0}, "mean_difference": 1.43, "mean_absolute_difference_as_percent_of_the_mean_size": 1.1, "mean_absolute_difference_in_changes_between_members_as_percent_of_their_mean_size": 8.3}}}, {"quantity": "the barrier on the lowest free path found, in meV per formula unit", "methods_and_checks": ["DFT, from structures that the learned potential PET-MAD proposed. Each semilocal functional has its own relaxations, and any other method is a single point on those of r²SCAN+rVV10. A film is a bulk cell, strained from its own composition's stress-free wurtzite phase. A barrier is its top over the starting state, so it leaves out the larger climb from any lower structure on the way. On a free path the rows of atoms needn't reverse in step, so its barrier depends on the cell's size. The main method is r²SCAN+rVV10. The other methods have only the saddle that is highest in the main one. Barriers have no measured values. The nearest checks against measurements follow, for r²SCAN+rVV10. The steepest slope of a uniform reversal's energy against its polarisation, in stress-free cells, against alloy films' coercive fields: 4.0 times as large on 9 values (mark 50%). This missed our marks. In clamped AlScN it's 6 times. Films switch by nuclei and moving walls. That slope's relative changes, against those of coercive fields: the changes are 39% off; 12 of 14 go the right way. This met our marks."], "members": [{"member": "n = 0 (Al48N48)", "r²SCAN+rVV10": 86.8, "r²SCAN": 83.9, "PBEsol": 84.0, "LDA": 87.0, "HSE06": 84.4}, {"member": "n = 4 (Al40Ca4Hf4N48)", "r²SCAN+rVV10": 63.4, "r²SCAN": 61.1, "PBEsol": 60.3, "LDA": 62.4, "HSE06": 60.7}, {"member": "n = 8 (Al32Ca8Hf8N48)", "r²SCAN+rVV10": 41.1, "r²SCAN": 40.5, "PBEsol": 37.9, "LDA": 37.9, "HSE06": 39.6}], "agreement": {"margin": 2.0, "all methods": {"on_each_member's_sign": {"agree": 3, "disagree": 0}, "on_each_pair's_order": {"agree": 3, "disagree": 0}}, "r²SCAN against r²SCAN+rVV10": {"on_each_member's_sign": {"agree": 3, "disagree": 0}, "on_each_pair's_order": {"agree": 3, "disagree": 0}, "mean_difference": -1.93, "mean_absolute_difference_as_percent_of_the_mean_size": 3.0, "mean_absolute_difference_in_changes_between_members_as_percent_of_their_mean_size": 5.0}, "PBEsol against r²SCAN+rVV10": {"on_each_member's_sign": {"agree": 3, "disagree": 0}, "on_each_pair's_order": {"agree": 3, "disagree": 0}, "mean_difference": -3.03, "mean_absolute_difference_as_percent_of_the_mean_size": 4.8, "mean_absolute_difference_in_changes_between_members_as_percent_of_their_mean_size": 0.9}, "LDA against r²SCAN+rVV10": {"on_each_member's_sign": {"agree": 3, "disagree": 0}, "on_each_pair's_order": {"agree": 3, "disagree": 0}, "mean_difference": -1.33, "mean_absolute_difference_as_percent_of_the_mean_size": 2.3, "mean_absolute_difference_in_changes_between_members_as_percent_of_their_mean_size": 7.4}, "HSE06 against r²SCAN+rVV10": {"on_each_member's_sign": {"agree": 3, "disagree": 0}, "on_each_pair's_order": {"agree": 3, "disagree": 0}, "mean_difference": -2.2, "mean_absolute_difference_as_percent_of_the_mean_size": 3.5, "mean_absolute_difference_in_changes_between_members_as_percent_of_their_mean_size": 2.6}}}, {"quantity": "the polarisation that reverses by the layered hexagonal structure, in μC/cm²", "methods_and_checks": ["DFT, from structures that the learned potential PET-MAD proposed. Each semilocal functional has its own relaxations, and any other method is a single point on those of r²SCAN+rVV10. A film is a bulk cell, strained from its own composition's stress-free wurtzite phase. The nearest checks against measurements follow, for r²SCAN+rVV10. The polarisation, against the remanent one of AlScN, AlBN, AlYN, AlGdN, GaScN and ZnMgO films: 7% off on 15 values (mark 10%); the changes are 37% off; 6 of 6 go the right way. This met our marks."], "members": [{"member": "n = 0 (Al48N48)", "r²SCAN+rVV10": 125.6, "r²SCAN": 125.4, "PBEsol": 124.0, "LDA": 126.0}, {"member": "n = 4 (Al40Ca4Hf4N48)", "r²SCAN+rVV10": 111.6, "r²SCAN": 111.8, "PBEsol": 109.7, "LDA": 110.7}, {"member": "n = 8 (Al32Ca8Hf8N48)", "r²SCAN+rVV10": 100.7, "r²SCAN": 101.2, "PBEsol": 99.0, "LDA": 99.4}], "agreement": {"margin": 0.3, "all methods": {"on_each_member's_sign": {"agree": 3, "disagree": 0}, "on_each_pair's_order": {"agree": 3, "disagree": 0}}, "r²SCAN against r²SCAN+rVV10": {"on_each_member's_sign": {"agree": 3, "disagree": 0}, "on_each_pair's_order": {"agree": 3, "disagree": 0}, "mean_difference": 0.167, "mean_absolute_difference_as_percent_of_the_mean_size": 0.3, "mean_absolute_difference_in_changes_between_members_as_percent_of_their_mean_size": 2.8}, "PBEsol against r²SCAN+rVV10": {"on_each_member's_sign": {"agree": 3, "disagree": 0}, "on_each_pair's_order": {"agree": 3, "disagree": 0}, "mean_difference": -1.73, "mean_absolute_difference_as_percent_of_the_mean_size": 1.5, "mean_absolute_difference_in_changes_between_members_as_percent_of_their_mean_size": 1.2}, "LDA against r²SCAN+rVV10": {"on_each_member's_sign": {"agree": 3, "disagree": 0}, "on_each_pair's_order": {"agree": 3, "disagree": 0}, "mean_difference": -0.6, "mean_absolute_difference_as_percent_of_the_mean_size": 0.8, "mean_absolute_difference_in_changes_between_members_as_percent_of_their_mean_size": 6.8}}}]}